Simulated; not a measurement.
{"formula": "Li4CuNi3O8", "space_group": "C2/m", "property": "effective masses", "method": {"name": "r²SCAN+U without spin–orbit coupling or phonons, as the bare bands' conductivity masses, averaged over each edge's carriers at 300 K", "program": "The DFT code and BoltzTraP2 26.3.1"}, "notes": ["A carrier's mass is the harmonic mean over directions.", "The distance to the next band is the least at one k-point, among the states within 0.1 eV of the edge.", "A density-of-states mass is that of one band with both spins which would hold as many carriers.", "The moments are held in their order, which a real crystal may have lost at 300 K. Another order, even of nearly the same energy, can halve or double a heavy mass.", "The calculated cell is nearly 4 copies of a smaller one. That folds the bands, so the next band can be the same one, brought from another wavevector.", "These masses can depend strongly on the U, and with the same U two codes differed by a quarter in one of our tests. Real carriers in such a crystal may hop as small polarons, which are left out.", "The remaining notes are on the crystal's structure and ground state.", "r²SCAN binds monovalent Cu in oxides too weakly against divalent Cu and the metal, by about 0.1 eV for each Cu atom in our test against measurement. So it makes Cu₂O unstable against CuO and Cu, though the real one is stable.", "In our tests on oxides, the gap in r²SCAN with a U missed measured ones by 0.5 eV on average, and was about as often too wide as too narrow.", "r²SCAN+U can choose the wrong magnetic order, or give one to a crystal that really has none."], "caution": "Some of these results are doubtful; see the notes after them.", "values": {"electron_mass_mₑ": 3.8, "electron_masses_by_direction_mₑ": {"along b": 2.9, "at 4° from c": 3.2, "at 4° from the normal to the bc plane": 8.7}, "electron_density_of_states_mass_mₑ": 5.9, "effective_density_of_conduction_states_at_300_K_per_cm3": 3.6e+20, "distance_to_the_next_conduction_band_of_its_spin_eV": 0.12, "distance_to_the_conduction_bottom_of_the_other_spin_eV": 0.03, "hole_mass_mₑ": 1.7, "hole_masses_by_direction_mₑ": {"at 20° from the normal to the bc plane": 0.93, "along b": 2.2, "at 20° from c": 4.2}, "hole_density_of_states_mass_mₑ": 1.8, "effective_density_of_valence_states_at_300_K_per_cm3": 6.2e+19, "distance_to_the_next_valence_band_of_its_spin_eV": 0.15, "distance_to_the_valence_top_of_the_other_spin_eV": 0.0}, "structure": {"cell": {"a": 10.371, "b": 5.504, "c": 5.651, "beta": 122.2}, "sites": [["Li", "2a", 0, 0, 0], ["Li", "2b", 0, 0.5, 0], ["Li", "4f", 0.25, 0.25, 0.5], ["Cu", "2c", 0, 0, 0.5], ["Ni", "2d", 0, 0.5, 0.5], ["Ni", "4e", 0.25, 0.25, 0], ["O", "4i", 0.2546, 0, 0.2358], ["O", "4i", 0.2736, 0, 0.7996], ["O", "8j", 0.0044, 0.2441, 0.7271]], "relaxed_in": "r²SCAN+U (U = 2.4 eV on Ni)", "starting_structure": "a calculated one from the Materials Project"}, "ground_state": {"method": "r²SCAN+U", "program": "dft", "energy_above_hull_meV_per_atom": 29, "magnetic_order": "ferrimagnetic"}, "notes_on_the_results": {"notes": ["The gap of these bands, 0.38 eV, is well under HSE06's, 1.92, but HSE06 can overstate the gaps of such compounds, so either may be the nearer.", "The real crystal may be a metal, without these band edges."], "on_the_method": {"known_error": "We have no test on magnets or on bands as narrow as its electrons', whose masses depend strongly on the functional and the U, and whose real carriers often hop as small polarons."}}, "run_times": {"this_property": ["r²SCAN+U single point with band energies, 6 runs (16 atoms, 384 k-points, spin-polarised): from 19 s (bands at 1 k-point) to 63 s (bands at 320 k-points) on 16 vCPUs (Intel Xeon), summing to 4.5 min.", "BoltzTraP2, band interpolation and Boltzmann transport (16 atoms, 10 bands, 633 irreducible k-points): 13 s on 4 vCPUs (AMD EPYC).", "Together these used 72 vCPU-minutes."]}}